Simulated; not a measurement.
{"formula": "FeCo", "space_group": "P2_1/m", "property": "plasma frequency and Fermi velocity", "method": {"name": "r²SCAN", "program": "The DFT code and BoltzTraP2 26.3.1", "known_error": "In our tests on 28 metals, its plasma frequencies missed the measured ones by 13% in the median and were mostly too high, most of all in the magnets Fe and FeSn, at 1.7 and 2.6 times the measured."}, "notes": ["BoltzTraP2 interpolated the bands from 12633 irreducible k-points. The sums over the Fermi surface are at 300 K, without spin–orbit coupling. The plasma frequency is Drude's, unscreened. All electrons are taken to have one mean free path λ, which isn't calculated. Correlations that make electrons heavier are left out.", "These are the figures of the magnetic order that is given, and can change much with that order.", "The remaining notes are on the crystal's structure and ground state.", "r²SCAN puts the magnetic metals Cr, Fe and Co too low in energy beside many of their compounds, so one that has been made can seem unstable, most of all where that element is among its competing phases.", "r²SCAN can give a metal moments that are too large, or that the real one lacks, and can choose the wrong order."], "values": {"plasma_frequency_eV": 6.76, "rms_fermi_velocity_1e5_m_per_s": 6.66, "resistivity_times_mean_free_path_1e-16_ohm_m2": 9.19, "lowest_plasma_frequency_eV": 6.64, "highest_plasma_frequency_eV": 6.82, "resistivity_times_mean_free_path_along_best_axis_1e-16_ohm_m2": 8.93, "resistivity_times_mean_free_path_along_worst_axis_1e-16_ohm_m2": 9.59, "spin_polarisation_of_current_percent": 73}, "structure": {"cell": {"a": 4.708, "b": 4.004, "c": 4.905, "beta": 100.05}, "sites": [["Fe", "2e", 0.125, 0.25, 0.1851], ["Fe", "2e", 0.6327, 0.25, 0.4377], ["Co", "2e", 0.1268, 0.25, 0.6869], ["Co", "2e", 0.6278, 0.25, 0.9374]], "relaxed_in": "r²SCAN", "starting_structure": "a calculated one from the Alexandria database"}, "ground_state": {"method": "r²SCAN", "program": "dft", "energy_above_hull_meV_per_atom": 55, "magnetic_order": "ferromagnetic"}, "notes_on_the_results": {"notes": ["The plasma frequency is 6.82 eV along b, 6.80 at 4° from [10−1] and 6.64 at 6° from [101], with a root mean square of 6.76.", "The resistivity times λ is 8.93 × 10⁻¹⁶ Ω m² along b, 9.08 at 2° from the normal to the ab plane and 9.59 at 2° from a, with a harmonic mean of 9.19.", "The mean plasma frequency is 6.27 eV for the majority spin and 2.50 eV for the minority spin, which add in squares. In these sums the two spins have 0.13 and 0.32 states per eV and atom, with root-mean-square velocities of 11.4 and 2.93 × 10⁵ m/s. With one relaxation time, the current's spin polarisation is 73%, in favour of the majority spin.", "The remaining notes are on the crystal's structure and ground state.", "The crystal lies 55 meV per atom above another structure of this formula, a measured one (COD 9004229) in space group Pm-3m."]}, "run_times": {"this_property": ["r²SCAN single point with band energies, 51 runs (8 atoms, 924 k-points, spin-polarised): from 17 s (bands at 422 k-points) to 55 s (bands at 406 k-points) on 16 vCPUs, summing to 28 min.", "BoltzTraP2, band interpolation and Boltzmann transport, 3 runs (8 atoms): from 17 s (12 bands, 612 irreducible k-points) to 31 s (13 bands, 1,687 irreducible k-points) on 4 vCPUs (AMD EPYC), summing to 66 s.", "BoltzTraP2, band interpolation and Boltzmann transport, 2 runs (8 atoms, 13 bands): 62 s (4,471 irreducible k-points) and 8.1 min (12,633 irreducible k-points) on 32 vCPUs (AMD EPYC).", "Together these used 12 vCPU-hours."]}}